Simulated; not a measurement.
{"material": "amorphous SiO₂/largely crystalline HfO₂ with an oxide layer of 50% Li and 50% U", "family": "dipole layers between amorphous silica and largely crystalline hafnia", "design": {"dopant": "Li", "codopant": "U", "share": 50}, "added_cations_1e14_per_cm2": {"Li": 3.63, "U": 3.63}, "method": "Learned potentials made this structure. NEP89 quenched the two films, and PET-MAD relaxed them, and then, with every mass set to 25 u, melted the middle of the stack at 5000 K, held it at 3200 K for 4.5 ps, cooled it to 1400 K in 9 ps and then to 100 K, and relaxed it. r²SCAN at 500 eV (PAW, Γ point, dipole correction) then relaxed it for up to 12 steps, towards 0.12 eV/Å. Atoms tagged 0 stayed where the potentials put them, and those tagged 2 moved as one body. The undoped stacks' and crystalline oxides' values were calculated beforehand in the DFT code, with the same PAW files. A threshold shift is the vacuum step of a blank, which is the same stack with a layer of HfO₂, less this stack's.", "check_against_measurements": "This method missed its check: for six elements, differences between mean shifts were 0.32 V off, where 0.25 was allowed and predicting no change gives 0.44. That supports a large change's direction, and not its size. The other quantities are unchecked. No measured shift was compared for Li. No measured shift was compared for U.", "limits": "There is no silicon channel, gate metal or fixed charge, and the layer was put at the interface by hand. The potentials have no explicit long-range electrostatics. PET-MAD's energies favour large dipoles more than r²SCAN's do, so it probably exaggerates differences between layers. The slab's free faces can set its gap. The melt's height is fixed by an assumed volume for each oxide, which the added thickness mostly repeats.", "note": "This is one small glass. Its step scatters from glass to glass by 0.6 to 1.2 V, depending on the layer, so only the mean of many is a prediction. A state's shares are as the DFT code divides it among the atoms, and another division would give other shares.", "zero_of_the_shifts": "The blank only adds HfO₂ to HfO₂, which should shift nothing, yet its vacuum step lies 0.26 ± 0.05 V from that of the stack with no layer, for an unknown cause. So the zero of these shifts is unsure by about that much, and those from the blank were mostly more negative than the measured ones.", "threshold_shift_of_all_cells_V": {"mean": -0.603, "standard_error": 0.077, "cells": 122, "mean_from_the_stack_with_no_layer": -0.338}, "left_out_of_the_mean_because": "the gap was under 0.2 eV", "r2SCAN": {"vacuum_step_hafnia_less_silica_eV": -2.603, "slab_gap_eV": 0.029, "highest_filled_state_shares": {"O": 0.93, "Si": 0.03, "Hf": 0.0, "Li": 0.02, "U": 0.02}, "lowest_empty_state_shares": {"O": 0.11, "Si": 0.0, "Hf": 0.0, "Li": 0.0, "U": 0.88}, "threshold_shift_V": 1.032, "largest_force_left_eV_per_angstrom": 0.107, "dopants": {"Li": {"effective_coordination_number": 2.93, "oxygen_bond_angstrom": 1.925, "share_of_its_oxygens_on_Si": 0.5, "share_of_its_oxygens_on_Hf": 0.3}, "U": {"effective_coordination_number": 3.56, "oxygen_bond_angstrom": 1.958, "share_of_its_oxygens_on_Si": 0.29, "share_of_its_oxygens_on_Hf": 0.59}}, "Si_O_Si_bridges": 41, "oxygens_on_one_Si": 14, "O_O_bonds": 0}, "structure_from_the_learned_potentials": {"cell_angstrom": [10.5, 10.5, 29.0], "elements": "O Si Si O O Si Si O O Si O O O O O O Si Si O O O O O Si O O O O O Si O O Si Si Si O O O O O Si O Si O O Si O Si O O O O O O Si Si Si O Si O Si O O O O O Si Si Si O O O O O O O Hf O O Hf Hf O Hf O Hf O O Hf O O O Hf O O Hf O Hf O O Hf O O O O Hf O O O Hf Hf O O O Hf O Hf O Hf O O O Hf O Hf O Hf O O O Hf O O Hf O O Hf O Hf O O O Hf O O O Li O Li O O O O O U O U U O Li O O O Li O U O", "tags": "0111011010010010000011001111000001011000110100110100011000110100110110001221211212112121121222211112112222122112222121112112211212111221221121221111111111111111111111", "positions_angstrom": [[3.617, 1.126, 7.362], [0.6, 0.29, 11.358], [7.239, 2.14, 11.072], [7.841, 0.977, 10.103], [2.63, 7.328, 5.536], [7.024, 6.968, 12.109], [2.243, 2.502, 11.511], [6.095, 4.151, 5.773], [5.068, 5.623, 15.293], [1.507, 3.139, 6.159], [9.418, 0.23, 5.99], [1.844, 7.902, 10.041], [2.141, 4.634, 5.92], [0.182, 6.115, 5.982], [6.203, 2.997, 10.147], [10.441, 2.784, 5.826], [6.279, 2.517, 5.963], [1.749, 6.162, 6.312], [7.219, 9.412, 6.841], [8.988, 1.961, 7.913], [3.584, 2.164, 12.368], [10.152, 9.684, 12.099], [2.459, 2.173, 5.262], [8.832, 9.543, 6.942], [4.979, 1.11, 14.433], [4.21, 8.789, 10.677], [10.464, 4.83, 13.973], [2.63, 8.065, 12.682], [9.32, 8.074, 6.546], [2.61, 7.685, 8.631], [4.846, 8.746, 6.303], [6.202, 2.205, 7.562], [6.778, 5.261, 6.763], [0.512, 7.931, 16.384], [9.443, 6.507, 6.918], [10.44, 0.967, 10.056], [6.237, 1.48, 12.182], [1.699, 2.822, 7.754], [9.465, 6.393, 8.549], [7.808, 2.2, 5.511], [2.689, 8.689, 11.256], [5.851, 6.756, 11.014], [3.26, 8.761, 6.079], [10.452, 6.919, 12.092], [5.09, 1.649, 5.246], [9.194, 1.832, 6.288], [2.661, 2.027, 9.972], [7.6, 7.963, 14.711], [9.324, 9.931, 8.441], [8.145, 7.982, 11.497], [3.969, 6.852, 8.945], [2.619, 8.9, 7.557], [6.53, 4.688, 8.263], [2.042, 10.149, 11.088], [5.017, 2.036, 13.09], [3.077, 2.262, 8.39], [6.088, 8.315, 7.209], [6.265, 6.781, 6.718], [9.507, 8.2, 12.373], [1.026, 1.584, 12.247], [3.602, 1.123, 5.732], [5.351, 3.558, 13.579], [8.343, 5.433, 6.419], [1.749, 6.509, 7.919], [10.123, 6.582, 16.676], [1.37, 7.787, 15.085], [5.746, 3.326, 8.64], [9.126, 0.876, 9.13], [5.048, 7.634, 9.914], [5.972, 8.356, 8.841], [3.092, 10.142, 5.229], [4.138, 3.494, 8.49], [1.418, 8.231, 17.735], [0.282, 7.858, 21.748], [0.33, 9.609, 23.702], [7.694, 5.581, 12.642], [1.696, 9.608, 22.227], [7.673, 6.568, 15.608], [6.841, 9.612, 20.121], [6.945, 2.601, 22.246], [4.067, 5.844, 17.11], [5.534, 0.856, 21.757], [4.956, 1.409, 16.348], [6.417, 2.552, 20.065], [9.537, 4.352, 23.338], [1.672, 9.788, 19.988], [8.389, 9.605, 23.768], [0.155, 4.602, 19.678], [6.718, 0.718, 17.85], [8.056, 4.351, 21.959], [9.423, 10.064, 18.962], [6.945, 6.102, 22.246], [3.132, 9.606, 23.762], [8.391, 6.105, 23.768], [1.696, 2.607, 22.225], [4.161, 7.52, 18.24], [0.494, 4.767, 16.013], [0.956, 4.018, 17.903], [8.944, 4.282, 16.706], [6.948, 9.603, 22.241], [4.402, 9.531, 19.768], [3.987, 9.995, 16.83], [5.575, 2.601, 23.718], [5.529, 4.35, 21.759], [1.695, 6.108, 22.227], [2.811, 7.858, 21.943], [7.665, 4.293, 18.817], [8.06, 7.853, 21.954], [9.535, 7.854, 23.337], [5.809, 4.437, 19.524], [1.468, 5.94, 20.135], [5.531, 7.847, 21.759], [8.39, 2.601, 23.771], [9.537, 0.854, 23.336], [5.576, 6.099, 23.718], [5.784, 7.945, 19.512], [0.28, 4.356, 21.746], [5.663, 0.723, 19.687], [4.033, 1.369, 18.706], [1.367, 0.952, 17.876], [0.332, 2.607, 23.703], [2.581, 2.81, 18.215], [0.569, 2.716, 15.501], [4.278, 4.355, 23.34], [5.574, 9.603, 23.709], [8.056, 2.729, 17.641], [7.993, 3.54, 14.355], [2.813, 0.855, 21.941], [1.811, 0.092, 14.977], [4.278, 7.854, 23.34], [9.442, 6.09, 19.222], [6.491, 7.656, 13.527], [0.134, 0.932, 19.616], [2.809, 4.36, 21.944], [0.331, 6.105, 23.704], [8.143, 9.728, 17.466], [0.284, 0.861, 21.746], [4.28, 0.854, 23.338], [1.543, 2.617, 20.072], [9.453, 2.453, 19.161], [8.062, 0.854, 21.951], [8.137, 6.014, 17.691], [3.133, 2.606, 23.754], [3.132, 6.108, 23.759], [2.355, 5.395, 16.214], [0.163, 6.655, 9.822], [6.473, 6.19, 20.205], [2.613, 8.917, 14.28], [9.026, 8.218, 13.942], [1.544, 3.952, 11.667], [3.939, 4.356, 18.6], [3.385, 2.518, 16.431], [8.481, 2.918, 11.769], [9.905, 4.583, 12.115], [7.314, 9.214, 15.672], [0.289, 0.801, 15.677], [2.852, 9.626, 18.356], [7.384, 7.972, 18.161], [1.407, 6.945, 13.403], [9.02, 1.179, 16.54], [6.018, 5.644, 17.734], [6.302, 2.952, 16.53], [0.27, 7.496, 19.791], [9.73, 4.792, 10.368], [6.645, 4.658, 14.72], [10.015, 9.281, 16.381]]}, "structure_after_r2SCAN": {"cell_angstrom": [10.5, 10.5, 29.0], "elements": "O Si Si O O Si Si O O Si O O O O O O Si Si O O O O O Si O O O O O Si O O Si Si Si O O O O O Si O Si O O Si O Si O O O O O O Si Si Si O Si O Si O O O O O Si Si Si O O O O O O O Hf O O Hf Hf O Hf O Hf O O Hf O O O Hf O O Hf O Hf O O Hf O O O O Hf O O O Hf Hf O O O Hf O Hf O Hf O O O Hf O Hf O Hf O O O Hf O O Hf O O Hf O Hf O O O Hf O O O Li O Li O O O O O U O U U O Li O O O Li O U O", "tags": "0111011010010010000011001111000001011000110100110100011000110100110110001221211212112121121222211112112222122112222121112112211212111221221121221111111111111111111111", "positions_angstrom": [[3.617, 1.126, 7.362], [0.587, 0.263, 11.326], [7.206, 2.086, 11.032], [7.82, 0.936, 10.072], [2.63, 7.328, 5.536], [6.983, 6.958, 12.074], [2.227, 2.462, 11.496], [6.095, 4.151, 5.773], [5.116, 5.56, 15.21], [1.507, 3.139, 6.159], [9.418, 0.23, 5.99], [1.833, 7.899, 10.029], [2.141, 4.634, 5.92], [0.182, 6.115, 5.982], [6.19, 2.991, 10.148], [10.441, 2.784, 5.826], [6.279, 2.517, 5.963], [1.749, 6.162, 6.312], [7.219, 9.412, 6.841], [8.988, 1.961, 7.913], [3.559, 2.173, 12.383], [10.15, 9.614, 12.008], [2.459, 2.173, 5.262], [8.832, 9.543, 6.942], [4.993, 1.052, 14.373], [4.205, 8.806, 10.652], [10.566, 4.862, 13.915], [2.628, 8.027, 12.631], [9.32, 8.074, 6.546], [2.61, 7.685, 8.631], [4.846, 8.746, 6.303], [6.202, 2.205, 7.562], [6.778, 5.261, 6.763], [0.553, 7.915, 16.26], [9.443, 6.507, 6.918], [10.425, 0.992, 10.057], [6.202, 1.386, 12.112], [1.699, 2.822, 7.754], [9.465, 6.393, 8.549], [7.808, 2.2, 5.511], [2.687, 8.688, 11.223], [5.798, 6.736, 11.006], [3.26, 8.761, 6.079], [10.404, 6.833, 11.968], [5.09, 1.649, 5.246], [9.194, 1.832, 6.288], [2.66, 2.005, 9.971], [7.63, 7.935, 14.637], [9.324, 9.931, 8.441], [8.102, 7.952, 11.436], [3.969, 6.852, 8.945], [2.619, 8.9, 7.557], [6.53, 4.688, 8.263], [2.043, 10.15, 11.07], [5.016, 1.98, 13.037], [3.077, 2.262, 8.39], [6.088, 8.315, 7.209], [6.265, 6.781, 6.718], [9.489, 8.137, 12.271], [1.012, 1.536, 12.262], [3.602, 1.123, 5.732], [5.454, 3.483, 13.512], [8.343, 5.433, 6.419], [1.749, 6.509, 7.919], [10.167, 6.586, 16.62], [1.374, 7.695, 14.952], [5.746, 3.326, 8.64], [9.118, 0.874, 9.115], [5.039, 7.64, 9.901], [5.972, 8.356, 8.841], [3.092, 10.142, 5.229], [4.138, 3.494, 8.49], [1.506, 8.244, 17.573], [0.378, 7.82, 21.636], [0.426, 9.571, 23.591], [7.645, 5.564, 12.615], [1.792, 9.569, 22.116], [7.717, 6.542, 15.534], [6.928, 9.578, 20.007], [7.041, 2.562, 22.135], [4.145, 5.82, 17.021], [5.63, 0.817, 21.646], [5.032, 1.381, 16.275], [6.497, 2.521, 19.959], [9.633, 4.314, 23.227], [1.761, 9.75, 19.871], [8.485, 9.567, 23.656], [0.264, 4.56, 19.571], [6.803, 0.693, 17.745], [8.152, 4.312, 21.848], [9.526, 10.04, 18.841], [7.041, 6.064, 22.134], [3.228, 9.567, 23.651], [8.487, 6.067, 23.656], [1.792, 2.568, 22.114], [4.231, 7.524, 18.141], [0.556, 4.788, 15.91], [1.034, 3.984, 17.793], [9.023, 4.273, 16.609], [7.044, 9.564, 22.13], [4.491, 9.514, 19.67], [4.079, 9.952, 16.719], [5.671, 2.563, 23.607], [5.625, 4.312, 21.648], [1.791, 6.069, 22.116], [2.907, 7.82, 21.832], [7.721, 4.254, 18.705], [8.156, 7.814, 21.843], [9.631, 7.816, 23.226], [5.878, 4.407, 19.431], [1.576, 5.903, 20.02], [5.627, 7.808, 21.648], [8.486, 2.562, 23.66], [9.633, 0.816, 23.225], [5.672, 6.061, 23.607], [5.877, 7.906, 19.406], [0.376, 4.318, 21.635], [5.751, 0.695, 19.576], [4.131, 1.339, 18.563], [1.433, 0.923, 17.734], [0.428, 2.569, 23.592], [2.66, 2.786, 18.082], [0.66, 2.698, 15.447], [4.374, 4.317, 23.228], [5.67, 9.565, 23.597], [8.151, 2.719, 17.532], [8.11, 3.572, 14.256], [2.909, 0.817, 21.83], [1.899, 0.029, 14.951], [4.374, 7.816, 23.228], [9.527, 6.033, 19.148], [6.482, 7.661, 13.493], [0.228, 0.904, 19.5], [2.905, 4.321, 21.832], [0.427, 6.067, 23.593], [8.214, 9.707, 17.368], [0.38, 0.822, 21.634], [4.376, 0.816, 23.227], [1.646, 2.575, 19.958], [9.55, 2.426, 19.047], [8.158, 0.815, 21.84], [8.215, 5.994, 17.629], [3.229, 2.568, 23.643], [3.228, 6.07, 23.648], [2.422, 5.39, 16.163], [0.259, 6.52, 9.758], [6.583, 6.158, 20.097], [2.667, 8.814, 14.236], [9.046, 8.159, 13.852], [1.489, 3.902, 11.636], [4.021, 4.319, 18.491], [3.473, 2.505, 16.312], [8.435, 2.883, 11.737], [9.889, 4.501, 12.088], [7.366, 9.19, 15.602], [0.377, 0.789, 15.57], [2.954, 9.577, 18.248], [7.486, 7.95, 18.076], [1.41, 6.85, 13.274], [9.112, 1.171, 16.41], [6.086, 5.658, 17.675], [6.395, 2.931, 16.411], [0.34, 7.437, 19.702], [9.716, 4.674, 10.339], [6.713, 4.634, 14.63], [10.079, 9.275, 16.256]]}, "run_times": ["melt and quench of 2 cells with the learned potential PET-MAD, 64 runs (166 atoms): 2,204 to 5,526 s each on 4 vCPUs (AMD EPYC, Intel Xeon).", "r²SCAN relaxation, 127 runs (166 atoms): 460 to 5,782 s each on 16 vCPUs (AMD EPYC, Intel Xeon).", "HSE06 single point, 4 runs (166 atoms): 668 to 1,312 s each on 16 vCPUs (AMD EPYC, Intel Xeon)."]}